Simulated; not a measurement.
{"material": "amorphous In₆₇Sn₃₃ oxide", "family": "amorphous oxide semiconductors", "design": {"base": "In", "second": "Sn", "second_percent": 33, "third": null, "third_percent": 0, "fourth": null, "fourth_percent": 0}, "nominal_atomic_percent": {"In": 25.14, "O": 62.48, "Sn": 12.38}, "method": "One cell of this glass, which learned potentials quenched from the melt and DFT then relaxed. One cell's values scatter about the glass's. Springs kept the hot anions from pairing. So fast a quench leaves more disorder than a real glass has, and the composition may really crystallise or unmix. VASP then calculated the cells in r²SCAN+rVV10 at one k-point, without spin. A cell counts as relaxed if no force is over 0.15 eV/Å. A learned potential proposes how the ions follow a strain or a field, and directions in which it slides are pinned. That can leave one cell's modulus a fifth too high. The moduli are Voigt's averages, an upper bound. Neighbours are counted within 1.32 times the cation's usual distance to its three nearest anions, and their means are over the cations. The mean bond length averages each kind of bond's median. The formation energy is from the elements' crystals and molecules, whose runs had their own cutoff and k-meshes, with no correction. The electrons' responses are plain r²SCAN's. The spectrum is of independent electrons on a finer mesh, with the empty bands raised by HSE06's shift. Tauc's line is fitted where α is 30,000 to 200,000 per cm, and no gap is given where it ends well below the cells' lowest transitions. The index is at 633 nm, from ε∞ in a finite field, with that spectrum's dispersion.", "check_against_measurements": {"summary": "Against measurements on dense films and bulk glasses of oxides and oxynitrides, this method's mean error, and its root-mean-square error in a change, were: density 1% low and 5% (45 cases); Young's modulus 18% low and 21% (29 cases); index 1% high and 3% (34 cases); dielectric constant κ 3% low and 37% (76 cases); Tauc gap 13% low and 23% (31 cases, and 1 with no value). Over amorphous materials of all sorts, they were 1% high and 2% for 50 bond lengths, and 1% high and 13% for 53 coordination numbers. No formation energy or thermal conductivity was compared.", "properties": {"density": {"bar": "met", "least_change_taken_as_resolved": "12%"}, "Young's modulus": {"bar": "missed, with an error in a change of 21% (23% among films), against a bar of 11% and 64% for predicting no change", "least_change_taken_as_resolved": "26%"}, "refractive index": {"bar": "missed, with an error in a change of 4.1% among films, against a bar of 3.5% and 19% for predicting no change", "least_change_taken_as_resolved": "7%"}, "dielectric constant κ": {"bar": "missed, with an error in a change of 37% (45% among films), against a bar of 15% and 90% for predicting no change", "least_change_taken_as_resolved": "57%"}, "mean bond length": {"bar": "missed, with an error in a change of 2.7% among films, against a bar of 2% and 22% for predicting no change", "least_change_taken_as_resolved": "4%"}, "mean coordination number": {"bar": "missed, with an error in a change of 13% (15% among films), against a bar of 10% and 69% for predicting no change", "least_change_taken_as_resolved": "17%"}}}, "atoms_in_the_cell": {"In": 24, "O": 60, "Sn": 12}, "density_g_per_cm3": 6.866, "youngs_modulus_gpa": 112.041, "mean_coordination": 5.75, "mean_bond_length_angstrom": 2.128, "formation_energy_ev_per_atom": -1.795, "bulk_modulus_gpa": 126.96, "shear_modulus_gpa": 41.407, "failures": [], "structure_from_the_learned_potential": {"cubic_cell_side_angstrom": 10.758, "positions_angstrom": {"In": [[3.258, 6.973, 3.895], [5.567, 9.348, 8.902], [8.826, 0.772, 2.469], [0.262, 1.435, 7.737], [2.529, 3.846, 9.318], [0.308, 7.957, 5.408], [3.953, 0.935, 0.041], [8.035, 4.788, 4.017], [0.126, 2.446, 3.938], [0.502, 0.666, 0.251], [5.491, 4.751, 1.26], [5.624, 1.128, 3.378], [0.068, 8.409, 2.033], [5.694, 8.925, 1.822], [8.558, 9.875, 7.236], [2.874, 7.496, 0.466], [0.023, 6.857, 8.779], [8.047, 4.05, 8.657], [3.026, 6.707, 6.973], [2.103, 9.539, 8.543], [8.326, 8.933, 10.287], [0.248, 4.59, 6.394], [8.004, 7.024, 6.829], [8.326, 6.062, 0.764]], "O": [[4.327, 7.448, 8.357], [9.925, 7.112, 3.5], [6.637, 7.707, 9.725], [4.134, 5.081, 2.953], [4.813, 0.012, 7.401], [1.526, 7.829, 9.791], [1.411, 8.063, 7.18], [3.693, 9.726, 9.952], [1.584, 0.933, 3.892], [10.033, 6.36, 6.781], [1.79, 0.171, 6.904], [6.596, 3.507, 4.827], [8.6, 2.692, 10.211], [9.695, 7.644, 0.406], [4.492, 4.265, 8.599], [9.321, 9.636, 2.993], [1.422, 9.781, 1.3], [9.671, 5.174, 9.69], [9.916, 4.906, 1.687], [6.571, 0.733, 5.229], [1.446, 6.16, 4.885], [7.344, 7.637, 1.957], [9.346, 0.859, 6.634], [6.685, 8.803, 6.905], [4.098, 5.646, 5.567], [7.29, 4.811, 2.168], [9.14, 8.217, 8.41], [7.584, 10.546, 8.922], [9.135, 0.035, 0.441], [6.855, 4.994, 10.334], [1.629, 5.233, 7.94], [10.039, 4.45, 4.43], [10.405, 2.097, 1.696], [3.15, 1.858, 8.94], [3.945, 0.018, 4.566], [0.551, 2.616, 9.456], [0.385, 10.589, 9.139], [6.913, 5.546, 7.692], [6.488, 9.984, 0.285], [9.088, 8.687, 5.571], [2.267, 1.477, 1.171], [6.325, 9.302, 3.855], [5.667, 1.583, 9.827], [1.049, 2.629, 5.99], [4.413, 6.175, 0.135], [6.829, 2.536, 7.608], [4.404, 0.046, 1.981], [3.926, 8.214, 5.514], [1.538, 8.789, 3.863], [3.776, 8.284, 2.264], [8.876, 2.044, 4.14], [1.557, 3.849, 3.308], [1.657, 4.244, 0.449], [1.602, 6.75, 2.051], [4.028, 2.516, 3.535], [7.004, 1.497, 1.838], [9.182, 3.516, 6.913], [7.427, 6.594, 4.822], [4.345, 3.139, 0.725], [4.039, 2.626, 6.198]], "Sn": [[2.636, 10.196, 2.899], [5.542, 6.045, 9.133], [8.102, 8.208, 3.784], [5.316, 9.673, 5.684], [7.428, 1.065, 10.548], [10.374, 3.65, 0.185], [4.644, 4.016, 4.736], [2.669, 1.289, 5.568], [7.897, 2.141, 5.947], [4.924, 2.164, 8.021], [2.814, 3.291, 1.922], [0.44, 5.542, 3.131]]}}, "structure_relaxed_by_dft": {"cubic_cell_side_angstrom": 10.752, "positions_angstrom": {"In": [[3.258, 6.964, 3.891], [5.564, 9.345, 8.894], [8.821, 0.776, 2.465], [0.274, 1.437, 7.734], [2.523, 3.857, 9.321], [0.305, 7.956, 5.405], [3.95, 0.933, 0.044], [8.041, 4.778, 4.013], [0.129, 2.443, 3.939], [0.498, 0.662, 0.249], [5.485, 4.753, 1.262], [5.624, 1.128, 3.375], [0.071, 8.404, 2.025], [5.694, 8.922, 1.819], [8.565, 9.868, 7.238], [2.874, 7.519, 0.466], [0.021, 6.85, 8.779], [8.034, 4.051, 8.649], [3.021, 6.708, 6.972], [2.11, 9.533, 8.533], [8.328, 8.928, 10.286], [0.244, 4.592, 6.391], [7.995, 7.017, 6.823], [8.322, 6.056, 0.762]], "O": [[4.33, 7.462, 8.352], [9.914, 7.103, 3.49], [6.635, 7.696, 9.734], [4.156, 5.096, 2.963], [4.799, 0.011, 7.398], [1.535, 7.82, 9.772], [1.411, 8.064, 7.169], [3.691, 9.709, 9.964], [1.584, 0.929, 3.888], [10.02, 6.362, 6.771], [1.797, 0.165, 6.899], [6.593, 3.505, 4.825], [8.591, 2.692, 10.206], [9.702, 7.63, 0.395], [4.484, 4.269, 8.594], [9.318, 9.631, 2.978], [1.435, 9.771, 1.288], [9.659, 5.169, 9.686], [9.912, 4.905, 1.687], [6.561, 0.73, 5.236], [1.442, 6.16, 4.885], [7.35, 7.638, 1.948], [9.345, 0.867, 6.645], [6.686, 8.8, 6.904], [4.06, 5.614, 5.581], [7.286, 4.811, 2.169], [9.137, 8.21, 8.411], [7.58, 10.551, 8.911], [9.136, 0.034, 0.44], [6.843, 4.981, 10.33], [1.616, 5.238, 7.947], [10.041, 4.44, 4.426], [10.403, 2.103, 1.703], [3.135, 1.864, 8.936], [3.94, 0.01, 4.567], [0.55, 2.607, 9.459], [0.385, 10.579, 9.129], [6.892, 5.547, 7.687], [6.488, 9.98, 0.281], [9.086, 8.701, 5.559], [2.261, 1.469, 1.174], [6.333, 9.296, 3.852], [5.659, 1.578, 9.818], [1.059, 2.633, 5.991], [4.392, 6.167, 0.132], [6.819, 2.541, 7.601], [4.405, 0.048, 1.982], [3.954, 8.192, 5.501], [1.529, 8.792, 3.861], [3.779, 8.283, 2.27], [8.868, 2.032, 4.145], [1.567, 3.85, 3.315], [1.648, 4.236, 0.458], [1.612, 6.743, 2.046], [4.018, 2.512, 3.532], [6.999, 1.503, 1.83], [9.165, 3.526, 6.9], [7.432, 6.588, 4.814], [4.34, 3.138, 0.722], [4.047, 2.618, 6.187]], "Sn": [[2.64, 10.188, 2.898], [5.531, 6.044, 9.134], [8.103, 8.204, 3.779], [5.319, 9.671, 5.682], [7.423, 1.065, 10.539], [10.36, 3.643, 0.187], [4.645, 4.015, 4.727], [2.668, 1.285, 5.564], [7.891, 2.134, 5.948], [4.913, 2.171, 8.018], [2.804, 3.277, 1.917], [0.446, 5.537, 3.127]]}}, "run_times": ["melt and quench on the learned potential PET-MAD-S 1.6 (with VASP's single points, to correct its pressure), 4 runs (96 to 104 atoms): 2,691 to 4,844 s each on 16 vCPUs (AMD EPYC, Intel Xeon).", "r²SCAN+rVV10 relaxation in VASP, 6 runs (96 to 104 atoms): 680 to 1,996 s each on 16 vCPUs (AMD EPYC, Intel Xeon).", "r²SCAN response to a field in VASP, 4 runs (96 to 104 atoms): 2,590 to 4,954 s each on 16 vCPUs (AMD EPYC).", "r²SCAN+rVV10 force constants in VASP, 4 runs (96 to 104 atoms): 862 to 1,299 s each on 16 vCPUs (AMD EPYC, Intel Xeon).", "r²SCAN+rVV10 elastic constants in VASP, 5 runs (96 to 104 atoms): 1,230 to 2,546 s each on 16 vCPUs (AMD EPYC, Intel Xeon).", "HSE06 levels in VASP, 4 runs (96 to 104 atoms): 297 to 593 s each on 16 vCPUs (AMD EPYC).", "r²SCAN optical spectrum in VASP, 4 runs (96 to 104 atoms): 1,379 to 3,446 s each on 16 vCPUs (AMD EPYC).", "r²SCAN+rVV10 elastic constants in VASP, with no result: 2,606 s on 16 vCPUs (AMD EPYC).", "melt and quench on the learned potential PET-MAD-S 1.6, 2 runs (96 atoms): 6,266 to 13,411 s each on 4 vCPUs (Intel Xeon)."]}